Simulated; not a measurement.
{"formula": "Sc2CoPt9", "space_group": "P4/mmm", "property": "orbital make-up of the electronic states", "method": {"name": "r²SCAN, with Löwdin's projections of the states", "program": "our DFT code", "known_error": "In our tests on 61 crystals, our DFT code and VASP agreed within 0.05 eV on a centre and 1 point on a share nine times in ten, but another choice of orbitals often changes a share by 10 to 60% of itself, and typically moves a centre by 0.1 eV, or by 0.3 for an early metal's d and 0.7 for a metal's p."}, "notes": ["Our DFT code projects the states on free atoms' orbitals, made orthogonal by Löwdin's method, and our own script averages over energy, so counts and shares are approximate.", "A shell's centre is the mean energy of the middle 80% of its filled states, over all its element's atoms, and its marks are the means around their 10% and 90% points. Its count includes its share of the bonds, so a formally empty shell has one too.", "Energies are from the Fermi level, and states are counted down to −12 eV, or −17 for Sc 3d. A shell may have gaps between its marks, so its centre is a mean and needn't be a level. Weight in a distant band can pull a mark far out, and the centre too.", "Densities of states are of both spins, and are converged to about 5%, except beside narrow peaks and in dips. Those at the Fermi level are averaged over about 0.1 eV, so beside a steep edge they take in its tail.", "The rest of the states lies in shells that aren't named, such as most elements' outer s, or in no orbital, as between the atoms. Most metals' empty p shells aren't projected on, so their neighbours' counts and shares take in part of that weight.", "The d shell of Sc is wide enough to take in part of the neighbours' states, so its weight in the filled states and at the Fermi level can be too high.", "These states are calculated without spin–orbit coupling, which would split Pt 5d.", "The remaining notes are on the crystal's structure and ground state.", "r²SCAN puts the magnetic metals Cr, Fe and Co too low in energy beside many of their compounds, so one that has been made can seem unstable, most of all where that element is among its competing phases.", "r²SCAN can give a metal moments that are too large, or that the real one lacks, and can choose the wrong order."], "structure": {"cell": {"a": 3.943, "c": 11.845}, "sites": [["Sc", "2g", 0, 0, 0.3306], ["Co", "1a", 0, 0, 0], ["Pt", "1c", 0.5, 0.5, 0], ["Pt", "2e", 0, 0.5, 0.5], ["Pt", "2h", 0.5, 0.5, 0.3307], ["Pt", "4i", 0, 0.5, 0.1606]], "relaxed_in": "r²SCAN", "starting_structure": "a calculated one from the Alexandria database"}, "values": {"filled_shells": {"Sc 3d": {"electrons_per_atom": 1.9, "centre_eV": -3.19, "lower_mark_eV": -5.9, "upper_mark_eV": -0.6}, "Co 3d": {"electrons_per_atom": 7.5, "centre_eV": -3.02, "lower_mark_eV": -5.3, "upper_mark_eV": -0.7}, "Pt 5d": {"electrons_per_atom": 9.0, "centre_eV": -3.47, "lower_mark_eV": -5.8, "upper_mark_eV": -1.1}}, "states_at_the_fermi_level_per_eV_per_atom": 0.72, "mean_states_per_eV_per_atom_in_ranges_from_the_fermi_level": {"−1.5 to 0 eV": 0.87, "−0.3 to 0 eV": 0.82, "0 to 0.3 eV": 0.61, "0 to 1.5 eV": 0.4}, "shares_at_the_fermi_level_percent": {"Pt 5d": 81, "Co 3d": 6, "Sc 3d": 3, "the rest": 10}, "states_at_the_fermi_level_per_eV_per_atom_of_its_element": {"Sc 3d": 0.14, "Co 3d": 0.49, "Pt 5d": 0.77}}, "ground_state": {"method": "r²SCAN", "program": "our DFT code", "energy_above_hull_meV_per_atom": 14, "magnetic_order": "antiferromagnetic"}, "notes_on_the_results": {"notes": ["Within 1.5 eV of the Fermi level the density of states, per eV and atom and averaged over about 0.1 eV, is highest (1.16) at −1.35 eV. Within 1.5 eV of the Fermi level it is lowest (0.096) at +1.40 eV."]}, "run_times": {"this_property": ["Our DFT code, r²SCAN single point with density of states (24 atoms, 243 k-points, 867-point k-mesh for the density of states, spin-polarised): 3.6 min on 16 vCPUs (Intel Xeon)."]}}